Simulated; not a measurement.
{"formula": "CuC5NH5Cl3", "space_group": "P-1", "property": "magnetic ground state among collinear orders", "method": {"name": "r²SCAN+rVV10", "program": "dft", "known_error": "On insulators without a U in our tests, it told rightly whether a magnet has a net moment or is an antiferromagnet in 124 of 135, missed measured ordered moments by 0.4 μB on average, and gave an order to 9 of 22 that really have none. Its competing phases and elements may have used any of our builds. Put on one zero, their energies agreed within 0.13 meV per atom in nine of ten, but about one magnetic run in fifty ended in another state."}, "notes": ["The moments are spins alone, and a site's is that within a sphere whose radius is about 0.4 of its atom's shortest bond.", "A label such as Cl1 counts that element's sites, in the structure's order.", "r²SCAN binds monovalent Cu in halides too weakly against divalent Cu and the metal, by 0.3 to 0.5 eV for each Cu atom in our tests against measurement. So it makes the real CuCl, CuBr and CuI unstable, and halides with less Cu too stable.", "Without a U, the gap in r²SCAN+rVV10 of a compound with moments on an open d shell can be several times too narrow."], "caution": "Some of these results are doubtful; see the notes after them.", "values": {"magnetic_order": "antiferromagnetic", "kind_of_order_is_decided_in_this_method": true, "net_moment_μB_per_formula_unit": 0.0, "site_moments_μB": {"Cu": [0.57, -0.57], "Cl1": [0.08, -0.08], "Cl3": [0.08, -0.08]}, "list_of_orders": [{"order": "spins opposed in all of the Cu–Cu pairs at 3.43 Å, all at 3.80 Å, none at 7.58 Å and all at 8.10 Å", "energy_meV_per_magnetic_atom": -7.0}, {"order": "spins opposed in all of the Cu–Cu pairs at 3.43 Å, none at 3.80 Å, none at 7.58 Å and all at 8.10 Å", "energy_meV_per_magnetic_atom": -6.8}, {"order": "the ground state's order (spins opposed in all of the Cu–Cu pairs at 3.43 Å, none at 3.80 Å, all at 7.58 Å and all at 8.10 Å)", "energy_meV_per_magnetic_atom": -6.8}, {"order": "spins opposed in all of the Cu–Cu pairs at 3.43 Å, all at 3.80 Å, all at 7.58 Å and all at 8.10 Å", "energy_meV_per_magnetic_atom": -6.8}, {"order": "parallel spins", "energy_meV_per_magnetic_atom": 0}]}, "structure": {"cell": {"a": 3.804, "b": 9.935, "c": 10.592, "alpha": 114.39, "beta": 95.23, "gamma": 94.19}, "sites": [["N", "2i", 0.1382, 0.3123, 0.1811], ["H", "2i", 0.0453, 0.8666, 0.0082], ["H", "2i", 0.0369, 0.2547, 0.2343], ["H", "2i", 0.2108, 0.2559, 0.8549], ["H", "2i", 0.3313, 0.4932, 0.367], ["H", "2i", 0.4018, 0.3644, 0.7511], ["Cu", "2i", 0.3363, 0.9023, 0.589], ["C", "2i", 0.0997, 0.2442, 0.0413], ["C", "2i", 0.2432, 0.316, 0.9675], ["C", "2i", 0.3141, 0.4488, 0.2544], ["C", "2i", 0.4245, 0.46, 0.0387], ["C", "2i", 0.4596, 0.5257, 0.1852], ["Cl", "2i", 0.0965, 0.2898, 0.473], ["Cl", "2i", 0.2656, 0.8904, 0.3652], ["Cl", "2i", 0.4044, 0.9459, 0.815]], "relaxed_in": "r²SCAN+rVV10", "starting_structure": "a measured one from the Crystallography Open Database"}, "ground_state": {"method": "r²SCAN+rVV10", "program": "dft", "energy_above_hull_meV_per_atom": 156}, "notes_on_the_results": {"notes": ["By their coarse meshes of k-points, the list's energies can be several meV off.", "Some of its opposed spins lie within one molecule or ion, so they may only be paired there, with no long-range order.", "Spins are opposed in all of the Cu–Cu pairs at 3.46 Å and in none at 3.80 Å. The spins form alternating (0 1 −1) layers, 3.2 to 5.4 Å apart.", "No state is clearly lower than this one, of those found from 17 collinear starts. The list's distances and energies, per Cu, are from rougher runs with fewer k-points, on the structure relaxed from parallel spins. With the two compared states relaxed and with the full k-points, this state lies 7.7 meV per Cu below parallel spins. The list leaves out further states, from −3.6 up."]}}